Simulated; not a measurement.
{"material": "amorphous SiO₂/largely crystalline HfO₂ with an oxide layer of 75% Ge and 25% Gd", "family": "dipole layers between amorphous silica and largely crystalline hafnia", "design": {"dopant": "Gd", "codopant": "Ge", "share": 75}, "added_cations_1e14_per_cm2": {"Gd": 1.81, "Ge": 5.44}, "method": "Learned potentials made this structure. NEP89 quenched the two films, and PET-MAD relaxed them, and then, with every mass set to 25 u, melted the middle of the stack at 5000 K, held it at 3200 K for 4.5 ps, cooled it to 1400 K in 9 ps and then to 100 K, and relaxed it. r²SCAN in VASP at 420 eV (PAW, Γ point, dipole correction) then relaxed it for up to 12 steps, towards 0.12 eV/Å. Atoms tagged 0 stayed where the potentials put them, and those tagged 2 moved as one body. A threshold shift is the vacuum step of a blank, which is the same stack with a layer of HfO₂, less this stack's. The learned potential is poor for open 4f shells, so it melted Y in place of Gd, and only the DFT relaxation tells the two apart. There Gd is trivalent, with its 4f electrons held in the core, so their levels are left out of the gap. Our DFT code has no PAW file of Eu, Gd or Yb with 4f in the core, so VASP calculated these cells. The undoped ones are our DFT code's.", "check_against_measurements": {"summary": "This method missed its check against measured shifts twice. At first, against the stack with no layer, only three of La, Al, Y, Mg and Sc had the right sign, where four were asked. The blank was brought in after that, and Ti, Ta, Sr and three lanthanides were tried, the last with Y standing in for them in the melt. Differences between layers were then 0.32 V off (root mean square), where 0.25 was allowed and predicting no change gives 0.44. Against the blank, ten of the 11 shifts were too negative, and two of the three measured as positive weren't reproduced. The most negative shift was about twice the largest reported for it, and for the four new elements with negative measured shifts, differences were no better than predicting none. So the check supports a large change's direction, and not its size. Most measured doses are unknown, and two values are inferred from abstracts. The other elements, and the gap, thickness and energy, are unchecked.", "properties": {"threshold shift": {"bar": "missed, with differences between layers 0.32 V off, where 0.25 was allowed and predicting no change gives 0.44, and two of three measured positive shifts not reproduced", "least_change_taken_as_resolved": "0.75 V"}}}, "limits": "There is no silicon channel, gate metal or fixed charge, and the layer was put at the interface by hand. The potentials have no explicit long-range electrostatics. PET-MAD's energies favour large dipoles more than r²SCAN's do, so it probably exaggerates differences between layers. The slab's free faces can set its gap. The melt's height is fixed by an assumed volume for each oxide, which the added thickness mostly repeats.", "zero_of_the_shifts": "The blank only adds HfO₂ to HfO₂, which should shift nothing, yet its vacuum step lies 0.26 ± 0.05 V from that of the stack with no layer, for an unknown cause. So the zero of these shifts is unsure by about that much, and those from the blank were mostly more negative than the measured ones. This layer's mean shift is negative from the blank and positive from the stack with no layer, so the calculation doesn't show which way it moves a threshold.", "cells": 125, "threshold_shift_V": {"mean": -0.176, "standard_error": 0.08}, "added_thickness_angstrom": {"mean": 2.693, "standard_error": 0.023}, "slab_gap_r2SCAN_plus_HSE06_opening_eV": {"mean": 4.783, "standard_error": 0.052}, "energy_per_cation_from_crystalline_oxide_eV": {"mean": 0.174, "standard_error": 0.029}, "single_cells_shifts_V": [-0.08, -0.2, -1.4, -1.21, -0.6, 1.18, -0.29, -0.78, -0.04, -0.18, -0.51, 0.57, 1.04, 1.23, -0.3, -0.49, -0.08, 1.06, 0.95, -1.62, -0.11, -0.84, 0.87, 0.65, -0.07, -2.12, -0.79, -1.25, -0.18, -0.47, -1.91, 0.5, -0.71, -0.68, 0.22, -0.06, 0.03, 0.39, 0.48, -0.32, -2.21, -0.28, 0.66, 1.31, 0.29, -0.22, 0.76, 0.04, -0.31, -0.98, -2.12, 0.12, 0.64, 0.04, -0.07, 0.37, 0.35, -0.73, 0.0, 0.83, -2.98, -0.29, -0.57, -0.08, 1.2, -0.19, -0.19, -0.0, -0.02, 1.89, 2.15, -0.67, -0.72, -0.6, -1.45, 0.32, -0.55, -0.74, -0.35, -0.08, -0.56, 0.6, -1.86, -0.05, 1.27, -1.62, -0.98, 1.28, 0.94, -0.08, 0.11, 0.32, -0.74, -1.17, -1.17, -0.34, -0.2, 0.53, 0.46, -0.27, -0.66, 0.83, 0.35, -0.67, 1.01, -0.12, -1.39, -1.6, -0.42, -0.62, 1.5, -0.4, 1.93, -1.1, -1.37, -0.37, -0.89, -0.57, 0.31, 0.08, 0.32, -0.21, -0.15, 0.53, -1.29], "report": "Means over 125 cells, each ± its standard error. Learned potentials melted, quenched and relaxed them, and r²SCAN relaxed their middles further.\nLeft out: 2 because the gap was under 0.2 eV; 1 because the run crashed or passed its time limit.\nThreshold shift from the blank: −0.18 ± 0.08 V. Single cells scatter by 0.90 V, with quartiles of −0.67, −0.18 and +0.35 V.\nThat is a dipole of −0.06 ± 0.03 D for each added cation, counted positive where the hafnia's side is positive.\nFrom the stack with no layer, the shift would be +0.09 ± 0.08 V. The check against measurements didn't settle which zero is better. The two zeros give opposite signs here.\nFormal ionic charges on the same atoms, with no electronic screening, would give −0.08 ± 0.35 V from the blank.\nMeasured with Gd alone, in other stacks: about −0.35 V from a cap of unknown dose, though +0.11 V without the gate's silicon overlayer (Caraveo-Frescas et al., Applied Physics Letters, 2012).\nNo measured shift was compared for Ge.\nGd: effective coordination number 5.0, with Gd–O bonds of 2.27 Å. Of its oxygens, 35% also bind Si and 57% Hf. Its depths have a standard deviation of 1.9 Å.\nGe: effective coordination number 4.1, with Ge–O bonds of 1.78 Å. Of its oxygens, 30% also bind Si and 55% Hf. Its depths have a standard deviation of 1.9 Å.\nAgainst the stack with no layer, Si–O–Si bridges change by −1.5 ± 0.2 a cell, and oxygens on just one Si by +3.1 ± 0.4. Against the blank, whose HfO₂ itself opens about two bridges, they change by +0.5 ± 0.2 and −1.0 ± 0.3.\nCells with an O–O bond: 1.\nThickness added to the stack with no layer: +2.69 ± 0.02 Å. The melt was held 2.60 Å taller, by an assumed 35.9 Å³ for each added cation with its oxygen, so this thickness mostly repeats an input.\nGap of the whole slab: 4.78 ± 0.05 eV, against 5.09 in the blank. It is r²SCAN's mean of 3.69 eV, plus the 1.09 eV that HSE06 adds in 4 of the cells.\nIn r²SCAN the highest filled state lies 93% on O, with 33% in the two unmelted outer layers. In r²SCAN the lowest empty state lies 37% on O, 33% on Hf, 23% on Ge, with 22% in the two unmelted outer layers. A state's shares are of its weight inside VASP's PAW spheres, and another division would give other shares.\nEnergy to take in a cation from Gd₂O₃ (space group 206, relaxed in r²SCAN in VASP) and GeO₂ (space group 136, relaxed in r²SCAN in VASP): +0.17 ± 0.03 eV. It includes what the fast quench leaves in the glass.\nThe learned potential is poor for open 4f shells, so it melted Y in place of Gd, and only the DFT relaxation tells the two apart. The undoped ones are our DFT code's.\nr²SCAN's root mean square force on the melted atoms was 0.26 eV/Å before it relaxed them. The largest force left in a cell has a median of 0.12 eV/Å, and is at most 1.25.", "run_times": ["melt and quench of 2 cells with the learned potential PET-MAD, 64 runs (167 atoms): 2,115 to 6,260 s each on 4 vCPUs (AMD EPYC, Intel Xeon).", "r²SCAN relaxation in VASP, 127 runs (167 atoms): 898 to 16,058 s each on 16 vCPUs (AMD EPYC, Intel Xeon).", "HSE06 single point in VASP, 4 runs (167 atoms): 1,691 to 2,529 s each on 16 vCPUs (AMD EPYC).", "r²SCAN relaxation in VASP, with no result as it passed its time limit: 24,004 s on 16 vCPUs (AMD EPYC)."]}